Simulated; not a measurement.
{"material": "amorphous B₄₆Si₃₁Zr₂₃ oxide", "nominal_atomic_percent": {"B": 16.61, "O": 63.9, "Si": 11.19, "Zr": 8.3}, "how_its_cells_were_made": "The learned potential PET-MAD-S 1.6 cooled 6 melts of about 97 atoms (starting temperature 4100 to 4400 K) at 110 to 120 K/ps, with its pressure corrected to DFT's, to 45% of their starting temperature, and then to 300 K in a few ps. VASP, in r²SCAN+rVV10 without spin, then relaxed each glass's atoms and volume at 0 K. Springs kept the hot anions from pairing. So fast a quench leaves more disorder than a real glass has, and the composition may really crystallise or unmix.", "cell": "Number 5 of 6. One cell's values scatter about the glass's.", "atoms_in_the_cell": {"B": 16, "O": 62, "Si": 11, "Zr": 8}, "structure": {"method": "A learned potential's quench, last relaxed in r²SCAN+rVV10 by our DFT code.", "cubic_cell_side_angstrom": 10.921, "positions_angstrom": {"B": [[3.89, 0.21, 3.04], [0.37, 9.01, 8.54], [7.53, 8.01, 10.69], [1.46, 2.28, 7.4], [2.86, 7.2, 7.04], [9.89, 2.39, 8.43], [7.5, 8.27, 3.86], [1.22, 6.58, 8.77], [10.64, 5.18, 4.4], [4.84, 8.27, 8.1], [10.05, 7.53, 4.46], [6.17, 3.16, 9.89], [10.33, 2.78, 3.97], [8.12, 2.21, 2.8], [4.87, 1.57, 4.97], [7.06, 1.57, 5.98]], "O": [[8.62, 9.37, 7.15], [8.87, 8.29, 4.31], [2.09, 3.31, 7.89], [9.18, 10.25, 2.25], [7.64, 8.57, 1.0], [9.12, 6.09, 2.39], [8.15, 8.68, 9.63], [5.68, 10.14, 10.9], [0.61, 2.31, 4.21], [0.33, 3.22, 10.65], [6.99, 10.78, 8.57], [0.57, 10.54, 0.99], [2.56, 0.17, 2.57], [0.32, 8.1, 4.15], [10.57, 9.96, 9.26], [4.51, 8.03, 0.98], [2.14, 9.74, 5.08], [6.9, 2.85, 6.44], [7.33, 1.1, 2.85], [5.91, 5.66, 1.58], [5.06, 3.08, 9.15], [1.01, 5.22, 3.97], [4.64, 5.81, 9.93], [4.66, 2.88, 5.11], [1.7, 3.49, 1.97], [3.26, 5.52, 2.52], [6.68, 7.23, 3.59], [1.96, 1.31, 6.58], [3.05, 7.9, 3.63], [4.94, 10.67, 2.44], [0.73, 7.8, 9.07], [6.89, 2.04, 10.16], [4.88, 4.71, 6.97], [4.06, 7.82, 7.06], [2.28, 1.54, 0.33], [9.37, 1.92, 3.41], [6.69, 4.28, 10.48], [7.8, 3.4, 2.34], [9.04, 1.32, 8.68], [9.61, 3.66, 8.78], [2.81, 4.02, 10.51], [10.23, 7.79, 0.65], [2.46, 6.41, 8.13], [6.18, 8.39, 7.82], [6.44, 4.75, 4.67], [8.26, 0.15, 0.03], [10.56, 10.85, 5.17], [7.07, 9.55, 3.68], [6.96, 6.84, 10.4], [9.87, 4.04, 4.28], [3.85, 0.88, 4.28], [5.96, 0.89, 5.43], [8.27, 0.92, 5.91], [0.6, 5.44, 9.12], [4.26, 8.62, 9.27], [2.99, 9.98, 0.14], [0.77, 5.87, 1.5], [2.02, 7.21, 5.98], [0.05, 1.93, 7.7], [9.61, 5.3, 10.89], [9.95, 6.25, 4.93], [0.55, 9.36, 7.24]], "Si": [[1.73, 5.03, 2.5], [10.52, 4.44, 9.88], [2.08, 0.08, 0.96], [7.45, 9.25, 8.26], [5.72, 3.91, 5.88], [10.15, 6.28, 1.16], [1.88, 8.22, 4.7], [1.83, 3.08, 0.39], [4.38, 9.21, 10.78], [5.94, 5.66, 10.82], [7.72, 0.84, 9.61]], "Zr": [[8.82, 10.74, 4.07], [4.5, 7.03, 2.64], [9.84, 9.67, 0.38], [10.04, 10.77, 7.16], [1.65, 0.66, 4.78], [6.82, 10.38, 1.62], [7.39, 5.23, 2.98], [3.7, 4.43, 8.72]]}}, "density": {"method": "The volume that VASP's r²SCAN+rVV10 gave after the learned potential's quench.", "known_error": "It was 4% from the measured density (root mean square) in 45 oxide glasses and dense films.", "g_per_cm3": 2.81}, "thermal_conductivity": {"method": "Calculated by the harmonic theory of Allen and Feldman, in r²SCAN+rVV10 without spin, by our plane-wave PAW DFT code. That relaxed the cell's atoms again at its volume, to 0.003 eV/Å, and found its force constants by perturbation theory, at 500 eV and Γ. They were interpolated to 4×4×4 wavevectors, with the long-ranged forces of the Born charges. A mode's diffusivity sums its couplings to the others by the heat flux, and we gave that sum's delta function a Gaussian's standard deviation of 1.6 meV, which is four spacings of the lower half of the modes. The modes have Bose–Einstein statistics, and the structure is frozen at every temperature. Anharmonicity, the long free paths of sound waves, any electrons' heat and a film's interfaces are left out.", "known_error": "It usually reads low, and it failed its check on films. For about 55 bulk oxide glasses at room temperature, it gave a median 0.8 of the measured value, and 0.65 to 1.1 for eight in ten. About a quarter of those were measured as diffusivities, which we multiplied by our own heat capacities. For 19 oxide and nitride films the median was 0.8 too, but that range was 0.5 to 1.6, and it predicted the changes between one laboratory's films no better than assuming none. In–Zn and In–Ga–Zn oxides read 0.45 to 0.75, and no oxide of Hf or Zr could be checked. Other temperatures are nearly unchecked, and the cold values can be much lower still, as Si₃N₄'s was at 100 K.", "at_300_k_w_per_m_k": 0.635, "along_x_y_and_z_at_300_k_w_per_m_k": [0.674, 0.713, 0.518], "by_temperature_w_per_m_k": {"100 K": 0.351, "150 K": 0.464, "200 K": 0.539, "250 K": 0.594, "300 K": 0.635, "400 K": 0.696, "500 K": 0.738, "600 K": 0.767}}, "dielectric_response": {"method": "Perturbation theory in r²SCAN+rVV10 by our DFT code, on a shifted 2×2×2 mesh, with the ions' part from the harmonic modes at Γ. One soft mode can dominate that part in a cell.", "known_error": "These weren't themselves checked against measurements. In 356 oxide cells both constants were a median 2% above those of a method in VASP, whose static constant erred by about 25% against measured oxides. That one was 1.6 to 1.8 times too high for five of nine films with much La or Zr, and only 0.4 to 0.6 of the four highest measured constants, those of Nb₂O₅, SrTa₂O₆, LaLuO₃ and a bismuth borate.", "electronic_dielectric_constant": 2.67, "static_dielectric_constant": 6.73, "mean_born_charges_e": {"B": 2.35, "O": -1.83, "Si": 3.5, "Zr": 4.68}}, "run_times": ["r²SCAN+rVV10 relaxation, perturbation theory with a field and Allen–Feldman sums in our DFT code (97 atoms): 360 s on 16 vCPUs (AMD EPYC)."]}